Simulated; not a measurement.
{"formula": "CdAl2S4", "space_group": "Fd-3m", "property": "Seebeck coefficient against doping and temperature", "of": {"carriers": "holes"}, "method": {"name": "Boltzmann equation at a constant relaxation time, on r²SCAN's bands with spin–orbit coupling", "program": "The DFT code and BoltzTraP2 26.3.1", "known_error": "In our only tests with gaps over 1 eV in r²SCAN, on three oxides and TiCoSb, whose gaps reach 2.2 eV, it fell short of all 14 measured coefficients, typically by a third."}, "notes": ["BoltzTraP2 interpolated the bands from 112 k-points that symmetry leaves distinct, and misses further points near the edges by about 1 meV.", "Each mass is that of one parabolic band with as many holes and the same conductivity or Seebeck coefficient.", "While one sign of carrier conducts, the coefficient depends on how the relaxation time changes with energy, and not on its length. The second set of values has scattering in proportion to the density of states, which in doped crystals missed measurements by more, nearly always falling short, and sometimes had the wrong sign.", "Doping only moves the Fermi level in the static crystal's bands, which is crude at 10²¹ per cm³. Phonon drag and polarons are left out, and whether the crystal can be so doped or so heated isn't calculated.", "The remaining notes are on the crystal's structure and ground state.", "A real form can lie above another if it is made at high pressure or temperature. DFT can also misrank two forms, as r²SCAN puts rutile above anatase, and hcp Co above bcc.", "The gap in r²SCAN is typically 20 to 30% too narrow, by our tests."], "caution": "Some of these results are doubtful; see the notes after them.", "structure": {"origin_choice": 2, "cell": {"a": 10.3}, "sites": [["Cd", "8a", 0.125, 0.125, 0.125], ["Al", "16d", 0.5, 0.5, 0.5], ["S", "32e", 0.2643, 0.2643, 0.2643]], "relaxed_in": "r²SCAN", "starting_structure": "a calculated one from the Materials Project"}, "values": {"net_doping_per_cm3": [1e+18, 1e+19, 1e+20, 1e+21], "seebeck_coefficient_microvolt_per_K": {"300 K": [690, 491, 295, 112], "600 K": [756, 558, 360, 164], "900 K": [791, 592, 394, 197]}, "seebeck_coefficient_with_scattering_by_density_of_states_microvolt_per_K": {"300 K": [639, 441, 252, 87], "600 K": [722, 523, 326, 136], "900 K": [762, 564, 366, 171]}, "conductivity_over_relaxation_time_1e18_per_ohm_m_s": {"300 K": [0.028, 0.28, 2.8, 28], "600 K": [0.026, 0.26, 2.6, 25], "900 K": [0.023, 0.23, 2.3, 21]}, "fermi_level_below_the_valence_band_top_eV": {"300 K": [-0.14, -0.08, -0.01, 0.08], "600 K": [-0.33, -0.21, -0.09, 0.05], "900 K": [-0.55, -0.37, -0.19, 0.01]}, "conductivity_mass_in_electron_masses": {"300 K": [1.0, 1.0, 1.0, 1.0], "600 K": [1.1, 1.1, 1.1, 1.1], "900 K": [1.2, 1.2, 1.3, 1.3]}, "seebeck_mass_in_electron_masses": {"300 K": [4.6, 4.6, 4.5, 4.1], "600 K": [3.8, 3.8, 3.8, 3.5], "900 K": [3.3, 3.3, 3.3, 3.1]}, "highest_power_factor_over_relaxation_time_1e10_W_per_m_K2_s": {"300 K": 37, "600 K": 66, "900 K": 82}, "doping_at_that_power_factor_per_cm3": {"300 K": 6e+20, "600 K": 9e+20, "900 K": 1e+21}, "seebeck_coefficient_at_that_power_factor_microvolt_per_K": {"300 K": 154, "600 K": 177, "900 K": 197}, "gap_of_these_bands_eV": 2.97}, "ground_state": {"method": "r²SCAN", "program": "dft", "energy_above_hull_meV_per_atom": 23, "magnetic_order": "none"}, "notes_on_the_results": {"notes": ["The bands have a gap of 2.97 eV, against a gap of 3.02 eV without spin–orbit coupling.", "Within 0.3 eV of their top, the valence bands have maxima at Γ (one valley, shared by 2 bands) and at Γ (one valley, 0.09 eV lower).", "The highest power factor is sought among the dopings of 10¹⁷ to 10²¹ per cm³ that give the coefficient the carriers' own sign, and leave the Fermi level within 0.5 eV of the gap. At 900 K it is still rising at one of those limits.", "The remaining notes are on the crystal's structure and ground state.", "The crystal lies 23 meV per atom above another structure of this formula, a measured one (COD 1537364) in space group I-4."]}, "run_times": {"this_property": ["r²SCAN+SOC single point with band energies, 3 runs (14 atoms, 4×4×4 k-mesh): from 16 s (bands at 10 k-points) to 31 s (bands at 54 k-points) on 16 vCPUs (Intel Xeon), summing to 70 s.", "BoltzTraP2, band interpolation and Boltzmann transport (14 atoms, 17 bands, 112 irreducible k-points): 4 s on 4 vCPUs (Intel Xeon).", "BoltzTraP2, band interpolation and search for valleys (14 atoms, 17 bands, 112 irreducible k-points): 2 s on 4 vCPUs (Intel Xeon).", "Together these used 19 vCPU-minutes."]}}